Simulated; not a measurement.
{"formula": "SrBe13", "space_group": "Fm-3c", "property": "optical response and colour of a metal", "method": {"name": "r²SCAN", "program": "dft", "known_error": "In our tests on 21 metals, its reflectance near 633 nm missed the measured one by 4 percentage points in the median, but by 19 to 28 in copper, TiN and AuAl₂, and in an earlier test by 38 in VN."}, "notes": ["The spectrum is that of independent particles, without local fields or spin–orbit coupling. The free electrons' damping isn't calculated, but taken as 0.1 eV. The transitions between bands are smeared by 0.1 eV, and their lifetimes, which would smooth peaks and dips, are left out.", "A reflectance is a flat surface's at normal incidence, and the colour is that of its mirror reflection in daylight. They and ε are means over polarisations. The film is free-standing and has that mean ε, and the sunlight is AM1.5G. The sphere is far smaller than the wavelength, and a value for a range is a mean over photon energy.", "The lowest plasmon is taken as the first energy at which ε₁ rises through zero with an ε₂ under 2, or under 5 if that zero is sharp. The strongest peak of energy loss can lie far higher. Over 8 eV ε₁ often grazes zero, so the plasmon can be many eV wide, and another zero could have counted. Its energy hasn't been tested against measurement."], "structure": {"cell": {"a": 10.411}, "sites": [["Sr", "8a", 0.25, 0.25, 0.25], ["Be", "8b", 0, 0, 0], ["Be", "96i", 0, 0.11, 0.1755]], "relaxed_in": "r²SCAN", "starting_structure": "a calculated one from the Materials Project"}, "values": {"unscreened_plasma_energy_of_free_electrons_eV": 2.93, "lowest_plasmon_eV": 16.04, "interband_onset_eV": null, "reflectance_percent": {"450 nm": 47, "550 nm": 55, "633 nm": 54, "650 nm": 54}, "permittivity_at_633_nm": {"ε1": 0.98, "ε2": 21}, "interband_ε2": {"0.5 eV": 33, "0.75 eV": 25, "1 eV": 26, "1.25 eV": 35, "1.5 eV": 32, "2 eV": 22, "3 eV": 11, "5 eV": 10}, "colour_CIELAB": {"L*": 78, "a*": 0, "b*": 7, "C*": 7}, "sunlight_absorbed_by_an_opaque_piece_percent": 45, "daylight_through_a_10_nm_film_percent": 25, "absorption_of_a_small_sphere_in_water_um2_per_um3": {"400 to 700 nm": 17, "700 to 1350 nm": 4.2}, "mean_interband_ε2_from_800_to_2500_nm": 29}, "ground_state": {"method": "r²SCAN", "program": "dft", "energy_above_hull_meV_per_atom": 0, "magnetic_order": "none"}, "notes_on_the_results": {"notes": ["The mean ε₁ first rises through zero at 0.63 eV, but with an ε₂ of 28 that is too damped to count as a plasmon. The lowest zero that is sharp, or has little loss, is the plasmon at 16.04 eV.", "Up to 8 eV, the mean ε₂ of the transitions between bands has local peaks of 36 at 1.3 eV and 15 at 4.4 eV. It is already over 1 at 0.3 eV, the lowest energy that is looked at, so no onset is given. A clear window, in which it stays under 1 just above the plasmon, is looked for only where the plasmon lies under 5 eV.", "The absorption of a small sphere of it in water has no strong, clear peak between 0.5 and 5 eV, but rises to 53 μm² per μm³ by 5 eV. The sphere's plasmon needs ε₁ near −3.5 and a small ε₂."]}, "run_times": {"this_property": ["r²SCAN single point with independent-particle optics (28 atoms, 6×6×6 k-mesh, 105 empty bands): 6.0 min on 4 vCPUs (AMD EPYC)."]}}